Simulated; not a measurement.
{"formula": "KLiUSe3", "space_group": "Cmcm", "property": "Bader charges", "method": {"name": "r²SCAN+rVV10, with Bader's analysis of the density", "program": "our DFT code", "known_error": "In our tests on over 100 crystals, our DFT code's and VASP's mean charges of an element differed by 0.01 e in the median, and by about 0.3 e at most, in perchlorates, where our DFT code's match a calculation with all the electrons."}, "notes": ["Sites are numbered by element in the order of the structure's list, and are given only where an element's atoms differ by 0.05 e or more.", "A Bader charge is not an oxidation state: in a salt it's usually smaller, and in an alloy it also counts how the atoms share the space.", "Our own script averages the atoms' charges, and gives any maximum of the density on a bond between two like atoms of a non-metal or metalloid to those atoms.", "Electrons between the atoms, as in an electride, count as an atom's unless the density has a maximum there.", "The values leave out spin–orbit coupling.", "The remaining notes are on the crystal's structure and ground state.", "A partly filled 5f shell has several states in r²SCAN, and a calculation can end in one that is up to 0.1 eV per atom above the lowest, with another gap and another ranking of the magnetic orders.", "The ground state's moments on uranium are the spins alone, without the orbital moments that spin–orbit coupling brings. The real moments on uranium, and their order, may be quite different, or they may vanish.", "r²SCAN puts the filled 5f levels of uranium too high and the empty ones too low, which can close a gap, and then makes its magnetic order unreliable.", "r²SCAN+rVV10 can give a metal moments that are too large, or that the real one lacks, and can choose the wrong order."], "caution": "The crystal's structure or ground state is in some doubt; see the notes after the results.", "structure": {"cell": {"a": 4.215, "b": 14.006, "c": 10.898}, "sites": [["K", "4c", 0, 0.2574, 0.25], ["Li", "4c", 0, 0.537, 0.25], ["U", "4a", 0, 0, 0], ["Se", "4c", 0, 0.9391, 0.25], ["Se", "8f", 0, 0.3707, 0.5543]], "relaxed_in": "r²SCAN+rVV10", "starting_structure": "a calculated one from the Open Quantum Materials Database"}, "values": {"mean_charges_e": {"K": 0.83, "Li": 0.86, "U": 1.96, "Se": -1.22}, "charges_of_unlike_sites_e": {"Se1": -1.27, "Se2": -1.19}, "mean_basin_volumes_Å3": {"K": 21.8, "Li": 3.5, "U": 20.9, "Se": 38.2}}, "ground_state": {"method": "r²SCAN+rVV10", "program": "our DFT code", "energy_above_hull_meV_per_atom": 0, "magnetic_order": "ferromagnetic", "kind_of_order_is_decided_in_this_method": false}, "notes_on_the_results": {"notes": ["The remaining notes are on the crystal's structure and ground state.", "The magnetic order is undecided, since the lowest states are too close to rank with confidence.", "The gap depends on the order: in r²SCAN+rVV10 and on the same k-points, another state, with opposed spins and no net moment, has a gap of 0.77 eV."]}, "run_times": {"this_property": ["Our DFT code, r²SCAN+rVV10 single point with Bader charges (12 atoms, 288 k-points, spin-polarised): 1.8 min on 16 vCPUs (Intel Xeon)."]}}